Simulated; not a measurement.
{"formula": "Ca3MgZn3", "space_group": "C2/m", "property": "electric field gradients and quadrupole couplings", "method": {"name": "r²SCAN", "program": "dft", "known_error": "In our tests on 74 crystals, 83 quadrupole couplings of various elements lay typically 10% from the measured ones, and within 25% four times in five, though small ones can be far off."}, "notes": ["The gradients are for atoms at rest. Vzz is the tensor's principal value of largest size. A coupling is the size of eQVzz/h, for the isotope's tabulated quadrupole moment Q (Stone, IAEA, INDC(NDS)-0833, 2021). A site's number counts its element's sites in the structure's order."], "caution": "Some of these results are doubtful; see the notes after them.", "structure": {"cell": {"a": 11.922, "b": 4.363, "c": 14.825, "beta": 110.48}, "sites": [["Ca", "4i", 0.0116, 0, 0.3722], ["Ca", "4i", 0.1105, 0, 0.9243], ["Ca", "4i", 0.2393, 0, 0.2263], ["Mg", "4i", 0.2604, 0, 0.5862], ["Zn", "4i", 0.3881, 0, 0.458], ["Zn", "4i", 0.406, 0, 0.924], ["Zn", "4i", 0.4606, 0, 0.7713]], "relaxed_in": "r²SCAN", "starting_structure": "a calculated one from the Alexandria database"}, "values": {"sites": {"Ca1": {"Vzz_1e21_V_per_m2": 1.64, "asymmetry": 0.03, "isotope": "43Ca", "quadrupole_coupling_size_MHz": 1.62, "highest_NQR_line_MHz": 0.347}, "Ca2": {"Vzz_1e21_V_per_m2": -0.27, "asymmetry": 0.8, "isotope": "43Ca", "quadrupole_coupling_size_MHz": 0.271, "highest_NQR_line_MHz": 0.054}, "Ca3": {"Vzz_1e21_V_per_m2": -0.82, "asymmetry": 0.37, "isotope": "43Ca", "quadrupole_coupling_size_MHz": 0.807, "highest_NQR_line_MHz": 0.17}, "Mg": {"Vzz_1e21_V_per_m2": -0.54, "asymmetry": 0.19, "isotope": "25Mg", "quadrupole_coupling_size_MHz": 2.61, "highest_NQR_line_MHz": 0.777}, "Zn1": {"Vzz_1e21_V_per_m2": -2.03, "asymmetry": 0.72, "Vzz_axis": "towards a neighbouring Zn", "isotope": "67Zn", "quadrupole_coupling_size_MHz": 5.98, "highest_NQR_line_MHz": 1.66}, "Zn2": {"Vzz_1e21_V_per_m2": 3.38, "asymmetry": 0.24, "Vzz_axis": "along b", "isotope": "67Zn", "quadrupole_coupling_size_MHz": 9.97, "highest_NQR_line_MHz": 2.96}, "Zn3": {"Vzz_1e21_V_per_m2": 2.24, "asymmetry": 0.27, "Vzz_axis": "along b", "isotope": "67Zn", "quadrupole_coupling_size_MHz": 6.62, "highest_NQR_line_MHz": 1.96}}}, "ground_state": {"method": "r²SCAN", "program": "dft", "energy_above_hull_meV_per_atom": 23, "magnetic_order": "none"}, "notes_on_the_results": {"notes": ["At Zn2, a coarser mesh of k-points changes the gradient by 6%.", "At Ca1, Ca2, Ca3 and Mg, a coarser mesh of k-points may change the gradient by up to a quarter, or by 0.04 × 10²¹ V/m² where it is small.", "Where the asymmetry is near 1, Vzz's sign and axis say little."]}, "run_times": {"this_property": ["r²SCAN single point with electric field gradients, 2 runs (14 atoms): 24 s (288 k-points) and 29 s (576 k-points) on 16 vCPUs (AMD EPYC)."]}}